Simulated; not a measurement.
{"material": "amorphous SiO₂/largely crystalline HfO₂ with an oxide layer of 75% Th and 25% Ba", "family": "dipole layers between amorphous silica and largely crystalline hafnia", "design": {"dopant": "Th", "codopant": "Ba", "share": 25}, "added_cations_1e14_per_cm2": {"Ba": 1.81, "Th": 5.44}, "method": "Learned potentials made this structure. NEP89 quenched the two films, and PET-MAD relaxed them, and then, with every mass set to 25 u, melted the middle of the stack at 5000 K, held it at 3200 K for 4.5 ps, cooled it to 1400 K in 9 ps and then to 100 K, and relaxed it. r²SCAN at 500 eV (PAW, Γ point, dipole correction) then relaxed it for up to 12 steps, towards 0.12 eV/Å. Atoms tagged 0 stayed where the potentials put them, and those tagged 2 moved as one body. The undoped stacks' and crystalline oxides' values were calculated beforehand in the DFT code, with the same PAW files. A threshold shift is the vacuum step of a blank, which is the same stack with a layer of HfO₂, less this stack's.", "check_against_measurements": "This method missed its check: for six elements, differences between mean shifts were 0.32 V off, where 0.25 was allowed and predicting no change gives 0.44. That supports a large change's direction, and not its size. The other quantities are unchecked. No measured shift was compared for Ba. No measured shift was compared for Th.", "limits": "There is no silicon channel, gate metal or fixed charge, and the layer was put at the interface by hand. The potentials have no explicit long-range electrostatics. PET-MAD's energies favour large dipoles more than r²SCAN's do, so it probably exaggerates differences between layers. The slab's free faces can set its gap. The melt's height is fixed by an assumed volume for each oxide, which the added thickness mostly repeats.", "note": "This is one small glass. Its step scatters from glass to glass by 0.6 to 1.2 V, depending on the layer, so only the mean of many is a prediction. A state's shares are as the DFT code divides it among the atoms, and another division would give other shares.", "zero_of_the_shifts": "The blank only adds HfO₂ to HfO₂, which should shift nothing, yet its vacuum step lies 0.26 ± 0.05 V from that of the stack with no layer, for an unknown cause. So the zero of these shifts is unsure by about that much, and those from the blank were mostly more negative than the measured ones.", "threshold_shift_of_all_cells_V": {"mean": -0.793, "standard_error": 0.072, "cells": 128, "mean_from_the_stack_with_no_layer": -0.529}, "r2SCAN": {"vacuum_step_hafnia_less_silica_eV": -0.428, "slab_gap_eV": 4.147, "highest_filled_state_shares": {"O": 0.91, "Si": 0.01, "Hf": 0.03, "Th": 0.05, "Ba": 0.0}, "lowest_empty_state_shares": {"O": 0.59, "Si": 0.15, "Hf": 0.02, "Th": 0.12, "Ba": 0.12}, "threshold_shift_V": -0.54, "largest_force_left_eV_per_angstrom": 0.173, "dopants": {"Ba": {"effective_coordination_number": 4.51, "oxygen_bond_angstrom": 2.658, "share_of_its_oxygens_on_Si": 0.82, "share_of_its_oxygens_on_Hf": 0.0}, "Th": {"effective_coordination_number": 5.8, "oxygen_bond_angstrom": 2.353, "share_of_its_oxygens_on_Si": 0.33, "share_of_its_oxygens_on_Hf": 0.56}}, "Si_O_Si_bridges": 43, "oxygens_on_one_Si": 10, "O_O_bonds": 0}, "structure_from_the_learned_potentials": {"cell_angstrom": [10.5, 10.5, 30.0], "elements": "O O O Si O O Si O O Si Si Si O O Si Si O Si O Si O Si Si Si O O Si O Si O O O Si Si O O Si O O Si O O Si O O O O O O O O O O Si O Si Si O O Si O O O O O O O O Si O O O O Hf Hf O O O O O O O O Hf Hf O O Hf O O O Hf O O O O Hf Hf O O O O Hf O Hf O O O Hf O Hf Hf O O O O O Hf Hf Hf O O O Hf Hf O O Hf O Hf O O O Hf O Hf O O O O Hf O Hf O Th O Ba Ba O O Th O Th O Th O O O O O Th O O Th O O", "tags": "0110111100111100010000100000110111010111101111010000110011100111100010102121122122212112121111111122221112222122121112211221221112222211211222111111111111111111111111", "positions_angstrom": [[9.99, 1.163, 5.527], [7.031, 1.39, 11.147], [7.026, 5.076, 17.387], [6.334, 0.602, 7.317], [10.136, 8.492, 9.51], [5.764, 3.666, 11.584], [7.232, 2.993, 11.427], [0.641, 9.821, 11.354], [8.33, 4.993, 8.019], [7.31, 4.896, 9.283], [0.259, 1.884, 9.447], [4.487, 8.759, 10.046], [8.252, 9.584, 10.952], [2.425, 3.065, 11.904], [10.016, 8.405, 7.907], [2.273, 7.023, 7.137], [2.165, 5.665, 6.239], [4.509, 7.457, 12.807], [5.89, 4.426, 8.603], [10.462, 2.546, 6.316], [2.137, 4.033, 8.308], [7.879, 7.685, 6.093], [2.564, 8.885, 14.759], [8.198, 4.75, 6.402], [9.816, 9.944, 7.406], [5.176, 10.099, 6.765], [4.969, 8.501, 6.987], [7.59, 0.715, 6.298], [8.395, 3.289, 14.379], [6.596, 5.874, 10.427], [8.616, 7.689, 7.531], [4.259, 2.247, 13.664], [1.067, 3.902, 11.613], [9.791, 9.804, 10.415], [2.608, 6.528, 8.662], [7.959, 3.678, 10.151], [9.007, 10.452, 6.081], [0.434, 4.462, 12.962], [3.973, 4.98, 10.238], [7.005, 10.483, 10.312], [2.9, 0.533, 12.086], [3.49, 7.952, 6.542], [5.257, 5.168, 11.191], [5.644, 8.335, 13.41], [9.616, 0.772, 9.785], [5.123, 8.942, 17.359], [8.546, 9.016, 5.33], [0.138, 3.031, 10.571], [6.987, 0.029, 8.682], [0.841, 7.789, 7.186], [8.214, 6.169, 5.56], [1.482, 3.083, 5.955], [4.289, 7.614, 11.161], [2.814, 1.916, 13.018], [6.249, 7.796, 6.249], [5.566, 3.624, 7.204], [2.566, 5.145, 9.479], [4.87, 5.805, 12.685], [1.672, 1.112, 9.702], [2.477, 4.132, 6.723], [10.492, 2.224, 7.899], [9.102, 4.662, 14.968], [5.596, 9.785, 10.685], [3.034, 9.485, 9.962], [3.039, 7.768, 13.562], [5.664, 2.043, 7.517], [4.088, 3.887, 6.576], [4.992, 8.235, 8.575], [2.087, 10.497, 10.809], [6.736, 4.058, 6.156], [1.456, 5.208, 10.66], [9.41, 3.754, 5.972], [3.596, 0.266, 22.656], [8.674, 0.214, 20.586], [2.183, 5.523, 23.141], [5.046, 2.227, 16.651], [2.338, 8.994, 20.974], [8.804, 2.025, 24.621], [8.806, 9.02, 24.622], [2.357, 5.572, 20.989], [1.068, 0.274, 22.856], [6.319, 3.775, 22.856], [0.746, 9.024, 24.668], [6.492, 5.204, 19.389], [10.1, 0.273, 24.248], [1.003, 9.203, 14.482], [10.142, 5.472, 20.55], [2.184, 9.023, 23.142], [2.93, 2.04, 20.874], [8.805, 5.525, 24.624], [10.218, 1.462, 20.284], [9.419, 3.486, 20.599], [7.837, 2.007, 21.09], [9.132, 8.087, 15.69], [7.629, 5.668, 21.002], [7.593, 0.101, 18.874], [3.818, 7.111, 20.576], [6.26, 9.008, 19.137], [8.847, 7.268, 22.664], [3.554, 9.021, 24.614], [8.848, 0.269, 22.665], [0.746, 2.024, 24.669], [1.052, 8.874, 19.242], [5.226, 6.943, 18.964], [1.176, 5.452, 19.047], [6.32, 0.276, 22.856], [3.595, 3.77, 22.658], [1.067, 3.773, 22.853], [4.848, 7.273, 24.243], [0.35, 5.163, 17.164], [7.436, 9.024, 23.149], [2.182, 2.024, 23.141], [7.55, 8.951, 20.99], [5.994, 2.024, 24.67], [4.947, 5.46, 20.898], [3.055, 4.728, 18.67], [0.672, 3.498, 19.368], [4.847, 0.272, 24.242], [10.1, 3.773, 24.247], [0.707, 1.648, 18.479], [4.974, 0.447, 19.059], [1.069, 7.273, 22.855], [6.321, 7.275, 22.858], [3.756, 3.897, 20.355], [4.848, 3.773, 24.242], [5.994, 5.523, 24.67], [7.597, 0.429, 16.11], [4.06, 7.222, 17.262], [5.495, 3.455, 19.36], [7.434, 2.025, 23.148], [3.553, 2.022, 24.612], [3.554, 5.525, 24.613], [0.747, 5.522, 24.668], [10.1, 7.272, 24.247], [4.875, 8.917, 20.607], [8.999, 7.219, 20.489], [3.597, 7.269, 22.657], [2.015, 1.999, 16.992], [10.084, 9.063, 20.564], [8.845, 3.772, 22.665], [7.435, 5.524, 23.15], [5.994, 9.026, 24.669], [3.626, 0.144, 20.53], [9.43, 2.05, 14.581], [9.647, 10.347, 15.829], [1.651, 1.812, 14.108], [0.238, 7.02, 13.213], [5.982, 0.206, 13.873], [2.296, 0.11, 18.952], [8.222, 3.765, 19.103], [3.768, 0.492, 17.048], [7.016, 3.084, 15.204], [4.792, 4.065, 15.072], [2.546, 7.375, 18.887], [7.183, 2.212, 17.604], [9.692, 2.004, 17.244], [2.629, 8.205, 16.251], [7.756, 7.391, 18.855], [2.693, 4.429, 15.063], [3.59, 10.135, 14.904], [0.794, 3.449, 15.397], [10.41, 7.224, 18.773], [4.823, 6.076, 15.934], [8.851, 6.27, 16.904], [8.032, 3.295, 12.776], [0.115, 10.089, 17.876]]}, "structure_after_r2SCAN": {"cell_angstrom": [10.5, 10.5, 30.0], "elements": "O O O Si O O Si O O Si Si Si O O Si Si O Si O Si O Si Si Si O O Si O Si O O O Si Si O O Si O O Si O O Si O O O O O O O O O O Si O Si Si O O Si O O O O O O O O Si O O O O Hf Hf O O O O O O O O Hf Hf O O Hf O O O Hf O O O O Hf Hf O O O O Hf O Hf O O O Hf O Hf Hf O O O O O Hf Hf Hf O O O Hf Hf O O Hf O Hf O O O Hf O Hf O O O O Hf O Hf O Th O Ba Ba O O Th O Th O Th O O O O O Th O O Th O O", "tags": "0110111100111100010000100000110111010111101111010000110011100111100010102121122122212112121111111122221112222122121112211221221112222211211222111111111111111111111111", "positions_angstrom": [[9.99, 1.163, 5.527], [6.953, 1.307, 11.049], [6.532, 4.436, 16.952], [6.334, 0.602, 7.317], [10.132, 8.478, 9.504], [5.79, 3.588, 11.487], [7.229, 2.88, 11.331], [0.697, 9.839, 11.297], [8.33, 4.993, 8.019], [7.31, 4.896, 9.283], [0.269, 1.843, 9.427], [4.46, 8.674, 10.046], [8.269, 9.544, 10.948], [2.565, 3.062, 11.69], [10.016, 8.405, 7.907], [2.273, 7.023, 7.137], [2.165, 5.665, 6.239], [4.403, 7.263, 12.769], [5.89, 4.426, 8.603], [10.462, 2.546, 6.316], [2.137, 4.033, 8.308], [7.879, 7.685, 6.093], [2.341, 8.63, 14.515], [8.198, 4.75, 6.402], [9.816, 9.944, 7.406], [5.176, 10.099, 6.765], [4.969, 8.501, 6.987], [7.59, 0.715, 6.298], [8.336, 2.706, 14.261], [6.611, 5.848, 10.438], [8.616, 7.689, 7.531], [4.327, 2.164, 13.481], [1.15, 3.836, 11.56], [9.813, 9.794, 10.421], [2.608, 6.528, 8.662], [7.971, 3.641, 10.102], [9.007, 10.452, 6.081], [0.542, 4.278, 12.964], [3.988, 4.934, 10.159], [6.989, 10.386, 10.293], [3.093, 0.507, 11.81], [3.49, 7.952, 6.542], [5.251, 5.079, 11.142], [5.525, 8.136, 13.398], [9.612, 0.752, 9.778], [4.976, 8.472, 17.126], [8.546, 9.016, 5.33], [0.18, 2.978, 10.556], [6.987, 0.029, 8.682], [0.841, 7.789, 7.186], [8.214, 6.169, 5.56], [1.482, 3.083, 5.955], [4.214, 7.52, 11.125], [2.936, 1.86, 12.752], [6.249, 7.796, 6.249], [5.566, 3.624, 7.204], [2.563, 5.142, 9.473], [4.817, 5.653, 12.608], [1.679, 1.052, 9.566], [2.477, 4.132, 6.723], [10.492, 2.224, 7.899], [8.98, 4.083, 14.886], [5.611, 9.65, 10.692], [3.02, 9.39, 9.826], [2.877, 7.491, 13.423], [5.664, 2.043, 7.517], [4.088, 3.887, 6.576], [4.992, 8.235, 8.575], [2.126, 10.443, 10.664], [6.736, 4.058, 6.156], [1.444, 5.192, 10.648], [9.41, 3.754, 5.972], [3.415, -0.461, 22.338], [8.544, -0.509, 20.288], [2.003, 4.796, 22.823], [4.91, 1.639, 16.426], [2.171, 8.238, 20.649], [8.624, 1.297, 24.303], [8.626, 8.293, 24.304], [2.198, 4.872, 20.677], [0.888, -0.454, 22.538], [6.139, 3.047, 22.538], [0.566, 8.297, 24.35], [6.258, 4.592, 19.051], [9.92, -0.455, 23.93], [0.763, 8.878, 14.267], [9.987, 4.769, 20.334], [2.004, 8.296, 22.824], [2.703, 1.337, 20.591], [8.625, 4.797, 24.306], [10.051, 0.789, 20.102], [9.138, 2.856, 20.256], [7.619, 1.306, 20.688], [9.014, 7.363, 15.435], [7.459, 4.913, 20.694], [7.443, -0.677, 18.593], [3.604, 6.442, 20.242], [6.108, 8.286, 18.871], [8.667, 6.54, 22.346], [3.374, 8.294, 24.296], [8.668, -0.459, 22.347], [0.565, 1.297, 24.351], [0.865, 8.147, 18.954], [4.971, 6.317, 18.583], [0.994, 4.718, 18.809], [6.14, -0.452, 22.538], [3.414, 3.043, 22.34], [0.886, 3.046, 22.535], [4.667, 6.546, 23.925], [0.208, 4.582, 16.901], [7.255, 8.297, 22.831], [2.002, 1.297, 22.823], [7.379, 8.228, 20.689], [5.813, 1.296, 24.352], [4.773, 4.818, 20.54], [2.771, 3.777, 18.446], [0.322, 2.814, 19.012], [4.667, -0.455, 23.924], [9.92, 3.045, 23.929], [0.453, 0.926, 18.268], [4.801, -0.074, 18.843], [0.889, 6.545, 22.537], [6.14, 6.547, 22.54], [3.615, 3.164, 20.097], [4.667, 3.046, 23.924], [5.814, 4.795, 24.352], [7.336, -0.222, 15.877], [3.857, 6.849, 16.913], [5.351, 2.787, 19.094], [7.254, 1.297, 22.83], [3.372, 1.294, 24.294], [3.374, 4.797, 24.295], [0.567, 4.795, 24.35], [9.919, 6.545, 23.929], [4.692, 8.235, 20.294], [8.83, 6.494, 20.22], [3.416, 6.542, 22.339], [1.627, 1.244, 16.658], [9.919, 8.345, 20.307], [8.664, 3.044, 22.347], [7.254, 4.797, 22.832], [5.814, 8.298, 24.351], [3.447, -0.538, 20.228], [9.388, 1.484, 14.425], [9.381, 9.754, 15.677], [1.67, 1.652, 13.69], [-0.157, 6.712, 13.171], [5.838, 0.032, 13.699], [2.1, -0.574, 18.679], [8.023, 3.31, 18.682], [3.543, -0.039, 16.8], [6.942, 2.408, 14.994], [4.893, 3.723, 15.164], [2.335, 6.627, 18.522], [6.932, 1.458, 17.518], [9.306, 1.195, 17.191], [2.448, 8.078, 16.082], [7.522, 6.614, 18.589], [2.764, 3.891, 15.317], [3.339, 9.902, 14.582], [0.815, 3.002, 15.202], [10.193, 6.504, 18.551], [4.647, 5.937, 15.479], [8.644, 5.564, 16.676], [8.081, 3.012, 12.667], [-0.133, 9.38, 17.697]]}, "run_times": ["melt and quench of 2 cells with the learned potential PET-MAD, 64 runs (166 atoms): 2,287 to 4,981 s each on 4 vCPUs (AMD EPYC, Intel Xeon).", "r²SCAN relaxation, 128 runs (166 atoms): 161 to 1,592 s each on 16 vCPUs (AMD EPYC, Intel Xeon).", "HSE06 single point, 4 runs (166 atoms): 442 to 631 s each on 16 vCPUs (AMD EPYC)."]}